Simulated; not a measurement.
{"formula": "Mg3Pt12In", "space_group": "P4/mmm", "property": "Bader charges", "method": {"name": "r²SCAN, with Bader's analysis of the density", "program": "our DFT code", "known_error": "In our tests on over 100 crystals, our DFT code's and VASP's mean charges of an element differed by 0.01 e in the median, and by about 0.3 e at most, in perchlorates, where our DFT code's match a calculation with all the electrons."}, "notes": ["Sites are numbered by element in the order of the structure's list, and are given only where an element's atoms differ by 0.05 e or more.", "A Bader charge is not an oxidation state: in a salt it's usually smaller, and in an alloy it also counts how the atoms share the space.", "Our own script averages the atoms' charges, and gives any maximum of the density on a bond between two like atoms of a non-metal or metalloid to those atoms.", "Electrons between the atoms, as in an electride, count as an atom's unless the density has a maximum there.", "The values leave out spin–orbit coupling."], "values": {"mean_charges_e": {"Mg": 1.66, "Pt": -0.51, "In": 1.14}, "charges_of_unlike_sites_e": {"Pt1": -0.55, "Pt2": -0.44, "Pt3": -0.52, "Pt4": -0.56, "Pt5": -0.47}, "mean_basin_volumes_Å3": {"Mg": 4.9, "Pt": 18.3, "In": 12.7}}, "structure": {"cell": {"a": 3.948, "c": 15.825}, "sites": [["Mg", "1a", 0, 0, 0], ["Mg", "2g", 0, 0, 0.2472], ["Pt", "1c", 0.5, 0.5, 0], ["Pt", "1d", 0.5, 0.5, 0.5], ["Pt", "2h", 0.5, 0.5, 0.2468], ["Pt", "4i", 0, 0.5, 0.1235], ["Pt", "4i", 0, 0.5, 0.3699], ["In", "1b", 0, 0, 0.5]], "relaxed_in": "r²SCAN", "starting_structure": "a calculated one from the Alexandria database"}, "ground_state": {"method": "r²SCAN", "program": "our DFT code", "energy_above_hull_meV_per_atom": 2, "magnetic_order": "none"}, "run_times": {"this_property": ["Our DFT code, r²SCAN single point with Bader charges (16 atoms, 864 k-points): 17 s on 16 vCPUs (AMD EPYC)."]}}